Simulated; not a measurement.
{"formula": "CsCuBeS2", "space_group": "Cmme", "property": "spin–orbit splittings at the band edges", "method": {"name": "r²SCAN with spin–orbit coupling", "program": "dft", "known_error": "In our tests on 11 semiconductors with no atom heavier than tellurium, r²SCAN's split-off energies were typically 5% under the measured ones (in Carrier and Wei, arXiv:cond-mat/0403409), while its gaps are usually too narrow, and its spin splittings have had only one test against measurement (Sakano et al., arXiv:1205.3005)."}, "notes": ["The bands, and so the gap, were made self-consistent with spin–orbit coupling, with no atom moved.", "The crystal has an inversion, which with time reversal keeps every level twofold, so no band's spins are split.", "Coordinates of k are in the reciprocal axes of the conventional cell.", "The remaining notes are on the crystal's structure and ground state.", "r²SCAN puts Cu's and Ag's filled d levels too high, so such a compound's gap is typically 0.6 to 1.1 eV too narrow, and can close."], "values": {"r²SCAN_gap_without_the_coupling_eV": 1.99, "r²SCAN_gap_with_the_coupling_eV": 1.98, "valence_top_at": "Γ", "conduction_bottom_at": "zone-boundary point k = (0, 1, 0)", "valence_spin_splitting_meV": 0, "valence_spin_splitting_coefficient_α_eV_Å": 0, "conduction_spin_splitting_meV": 0, "conduction_spin_splitting_coefficient_α_eV_Å": 0}, "structure": {"cell": {"a": 5.564, "b": 13.441, "c": 6.01}, "sites": [["Cs", "4g", 0, 0.25, 0.2377], ["Cu", "4c", 0, 0, 0], ["Be", "4b", 0.25, 0, 0.5], ["S", "8m", 0, 0.0854, 0.6948]], "relaxed_in": "r²SCAN", "starting_structure": "a calculated one, made by putting other elements into a structure from the Materials Project or the Crystallography Open Database and relaxing it with the learned potential PET-OMat"}, "ground_state": {"method": "r²SCAN", "program": "dft", "energy_above_hull_meV_per_atom": 17, "magnetic_order": "none"}, "notes_on_the_results": {"notes": ["Without the coupling, neither edge is a threefold level that lies clear of the other bands, so no split-off energy is given."]}, "run_times": {"this_property": ["r²SCAN+SOC single point with band energies (10 atoms, 48 k-points, with a search for the band edges over many further k-points): 10 s on 16 vCPUs (AMD EPYC)."]}}